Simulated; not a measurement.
{"formula": "Rh4BiSb12", "space_group": "Im-3", "property": "Bader charges", "method": {"name": "r²SCAN, with Bader's analysis of the density", "program": "our DFT code", "known_error": "In our tests on over 100 crystals, our DFT code's and VASP's mean charges of an element differed by 0.01 e in the median, and by about 0.3 e at most, in perchlorates, where our DFT code's match a calculation with all the electrons."}, "notes": ["A Bader charge is not an oxidation state: in a salt it's usually smaller, and in an alloy it also counts how the atoms share the space.", "Our own script averages the atoms' charges, and gives any maximum of the density on a bond between two like atoms of a non-metal or metalloid to those atoms.", "Electrons between the atoms, as in an electride, count as an atom's unless the density has a maximum there.", "The values leave out spin–orbit coupling."], "values": {"mean_charges_e": {"Rh": -0.57, "Bi": 0.25, "Sb": 0.17}, "mean_basin_volumes_Å3": {"Rh": 19.2, "Bi": 28.7, "Sb": 25.6}}, "structure": {"cell": {"a": 9.379}, "sites": [["Rh", "8c", 0.25, 0.25, 0.25], ["Bi", "2a", 0, 0, 0], ["Sb", "24g", 0, 0.1535, 0.337]], "relaxed_in": "r²SCAN", "starting_structure": "a calculated one from the Alexandria database"}, "ground_state": {"method": "r²SCAN", "program": "our DFT code", "energy_above_hull_meV_per_atom": 87, "magnetic_order": "none"}, "run_times": {"this_property": ["Our DFT code, r²SCAN single point with Bader charges (17 atoms, 6×6×6 k-mesh): 24 s on 4 vCPUs (AMD EPYC)."]}}